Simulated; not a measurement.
{"formula": "Rb2FeI4", "space_group": "P2_1", "property": "relaxed structure and formation energy", "method": {"name": "r²SCAN+U+rVV10 (U = 2.5 eV on Fe)", "program": "our DFT code", "known_error": "On oxides and halides with a U in our tests, it missed measured formation enthalpies by 0.03 eV per atom and volumes by 2% on average. Its competing phases and elements may have used one too. Put on one zero, their energies agreed within 0.13 meV per atom in nine of ten, but about one magnetic run in fifty ended in another state."}, "notes": ["The values with spin–orbit coupling rest on a further run, with no atom moved and the spins started along c. All the others leave it out. In our tests on six compounds, our DFT code and VASP differed by 0.01 eV per atom on average in the coupling's effect on the formation energy.", "The hull is built from a list of measured and predicted phases of these elements, in the same method. Most of those were relaxed by a learned potential and then loosely by DFT, which in a few left the potential's cell as it was.", "The energies of the metals with a U, and of O₂, F₂ and Cl₂, each have a shift that is fitted to measured formation enthalpies.", "A label such as Rb1 counts that element's sites, in the structure's order.", "The formation energy is relative to bcc Rb, Fe's fitted energy and solid I₂.", "In our tests on five chlorides and bromides, the gap in r²SCAN with a U was up to 1.5 eV too narrow.", "With spin–orbit coupling a gap in r²SCAN+U+rVV10 is usually too narrow, so it needn't be nearer the real one than the gap without.", "r²SCAN+U+rVV10 can choose the wrong magnetic order, or give one to a crystal that really has none."], "caution": "Some of these results are doubtful; see the notes after them.", "structure": {"cell": {"a": 7.684, "b": 8.155, "c": 10.189, "beta": 109.64}, "sites": [["Rb", "2a", 0.202, 0, 0.0432], ["Rb", "2a", 0.2796, -0.0058, 0.5785], ["Fe", "2a", 0.2106, 0.5207, 0.7917], ["I", "2a", 0.0008, 0.7548, 0.2684], ["I", "2a", 0.0329, 0.2656, 0.2756], ["I", "2a", 0.3826, 0.5432, 0.0655], ["I", "2a", 0.4169, 0.5263, 0.63]], "relaxed_in": "r²SCAN+U+rVV10 (U = 2.5 eV on Fe)", "before_relaxation": {"source": "a calculated one from the Materials Project", "space_group": "P2_1", "cell": {"a": 7.764, "b": 8.245, "c": 10.403, "beta": 109.57}, "sites": [["Rb", "2a", 0.2003, 0, 0.0404], ["Rb", "2a", 0.2859, 0.0012, 0.5806], ["Fe", "2a", 0.2077, 0.5064, 0.7905], ["I", "2a", 0.0096, 0.7517, 0.2693], ["I", "2a", 0.0169, 0.2558, 0.276], ["I", "2a", 0.3753, 0.5105, 0.057], ["I", "2a", 0.4166, 0.5126, 0.6378]]}}, "values": {"formation_energy_eV_per_atom": -1.173, "energy_above_hull_meV_per_atom": 0, "band_gap_eV": 2.65, "gap_is_direct": false, "least_direct_gap_eV": 2.66, "density_g_per_cm3": 4.06, "volume_Å3_per_atom": 42.95, "magnetic_order": "antiferromagnetic", "kind_of_order_is_decided_in_this_method": true, "net_moment_μB_per_formula_unit": 0.0, "formation_energy_with_spin_orbit_eV_per_atom": -1.158, "band_gap_with_spin_orbit_eV": 2.53, "dimensions_of_bonding": 3, "is_polar": true, "nearest_neighbours_Å": {"Fe–I": 2.64, "Rb–I": 3.63}, "neighbours": {"Rb1": "8 I at 3.63 to 4.26 Å and 2 Fe at 4.06 and 4.26 Å [1 more I at 4.62 Å]", "Rb2": "8 I (7 at 3.65 to 3.95 and 1 at 4.45 Å) and 1 Fe at 4.35 Å [1 more I at 5.06 Å]", "Fe": "4 I (1 at 2.64, 1 at 2.65 and 2 at 2.66 Å) [FeI₄ tetrahedron, angles 103 to 117°]", "I1 and I2": "1 Fe at 2.65 to 2.66 Å and 4 Rb at 3.67 to 3.75 Å", "I3": "1 Fe at 2.66 Å and 4 Rb at 3.70 to 4.26 Å", "I4": "1 Fe at 2.64 Å and 4 Rb (3 at 3.63 to 3.95 and 1 at 4.45 Å)"}, "lowest_mixture_of_other_formulas": [{"formula": "RbI", "space_group": "Fm-3m", "share_of_atoms": 0.571, "formation_energy_eV_per_atom": -1.71, "structure_is_from": "the Materials Project"}, {"formula": "FeI2", "space_group": "C2/m", "share_of_atoms": 0.429, "formation_energy_eV_per_atom": -0.431, "structure_is_from": "the Materials Project"}], "energy_above_that_mixture_meV_per_atom": -11}, "notes_on_the_results": {"notes": ["DFT reaches this structure both by itself and after a learned potential has taken the relaxation's first steps. No distortion of lower symmetry was looked for, except any that an order of spins or orbitals brings, so the crystal may be unstable against one.", "Another structure of this formula, one built by analogy with a form of Rb₂CoI₄, in space group P-1, is level with the crystal, and has nearly the same volume.", "Occupations of the d shells' natural orbitals, out of 1 for each spin, with U = 2.5 eV on Fe: Fe, majority 1.00 × 5 and minority 0.99, 0.12, 0.11, 0.07, 0.05.", "The electrons with a U may settle in several states, and this is the lowest that a search found in this cell.", "The band gap is indirect, from the zone-boundary point k = (0.5, 0.5, −0.5) to the zone-boundary point k = (0, 0.5, 0.5). The least direct gap lies at the zone-boundary point k = (0.5, 0.5, −0.5). Here k is in the reciprocal axes of the conventional cell."]}, "run_times": {"relaxation_and_ground_state": ["Our DFT code, r²SCAN+U+rVV10 single point, 5 runs (14 atoms): from 34 s (3×3×3 k-mesh, light settings) to 95 s (16 k-points, spin-polarised) on 4 vCPUs (AMD EPYC), summing to 5.3 min.", "Our DFT code, r²SCAN+U+rVV10 single point, 15 runs (spin-polarised): from 14 s (14 atoms, 12 k-points, light settings) to 68 s (28 atoms, 12 k-points, light settings) on 16 vCPUs (AMD EPYC), summing to 7.8 min.", "Our DFT code, r²SCAN+U+rVV10 search for the lowest filling of the orbitals, 3 runs (14 atoms, 6 k-points, spin-polarised, light settings): 73 s to 14 min each on 4 vCPUs (AMD EPYC), summing to 23 min.", "Our DFT code, r²SCAN+U+rVV10 relaxation, 5 runs (14 atoms, spin-polarised): from 25 s (12 k-points, 4 steps) to 1.7 min (72 k-points, 2 steps) on 16 vCPUs (AMD EPYC), summing to 5.7 min.", "Our DFT code, r²SCAN+U+rVV10 single point with band energies, 3 runs (14 atoms, spin-polarised): from 19 s (12 k-points, bands at 14 k-points) to 2.2 min (72 k-points, bands at 120 k-points) on 16 vCPUs (AMD EPYC), summing to 4.6 min.", "Our DFT code, r²SCAN+U+rVV10+SOC single point with band energies, 2 runs (14 atoms, 12 k-points): 3.3 min (bands at 14 k-points) and 44 min (with a search for the band edges over many further k-points) on 16 vCPUs (AMD EPYC).", "Together these used 19 vCPU-hours."]}}